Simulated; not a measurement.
{"formula": "Ca5MgTe6", "space_group": "C2/m", "property": "point defect", "of": {"defect": "N on Te's site", "site": ["Te", "4i", 0.2592, 0, 0.7438]}, "method": {"name": "r²SCAN+rVV10 supercell at one k-point, searched from several starting structures in PBEsol, corrected for its size, and set against HSE06's band edges", "program": "VASP 6.6.1, with our DFT code for the band edges and the permittivity, and pydefect 0.10.1 for the correction", "known_error": "Twenty-four acceptors' levels were 0.26 eV from measured ones on average, and mostly too deep; formation energies were 0.5 eV off for Schottky and Frenkel pairs, nearly all in halides, and a like calculation of neutral oxygen vacancies was 0.8 eV off."}, "notes": ["Charges from +3 to −1 were calculated, in a supercell of 48 atoms whose images lie 11.8 Å apart. There, at one mean-value k-point, away from Γ, VASP relaxed 17 defect structures with PBEsol, and then, with r²SCAN+rVV10, the best at each charge that the defect held. A relaxation stops, often at its first step in the second functional, once it is predicted to gain under 4 meV more in the first or 8 meV in the second, and that gain is counted. One that runs out of steps may have up to 50 meV left. The size correction (after Kumagai and Oba) uses a static permittivity of 13.2 to 13.5 by axis. Of two sites it is on the one that is lowest at a charge of −1, by 0.02 eV in PBEsol. Its other charges were started only there, and on another site its levels may differ.", "N₂ is taken as no richer than at 1000 K and 1 bar, and all else is at 0 K.", "The remaining notes are on the crystal's structure and ground state.", "The gap in r²SCAN+rVV10 is typically 20 to 30% too narrow, by our tests.", "With spin–orbit coupling a gap in r²SCAN+rVV10 is usually too narrow, so it needn't be nearer the real one than the gap without."], "caution": "Some of these results are doubtful; see the notes after them.", "structure": {"cell": {"a": 7.693, "b": 13.328, "c": 7.691, "beta": 109.49}, "sites": [["Ca", "2a", 0, 0, 0], ["Ca", "4g", 0, 0.3307, 0], ["Ca", "4h", 0, 0.166, 0.5], ["Mg", "2d", 0, 0.5, 0.5], ["Te", "4i", 0.2592, 0, 0.7438], ["Te", "8j", 0.2425, 0.3384, 0.7435]], "relaxed_in": "r²SCAN+rVV10", "starting_structure": "a calculated one from the Alexandria database"}, "values": {"host_band_gap_eV": 2.37, "stable_charges": null, "transition_levels": [{"charges": "+2/+1", "above_valence_band_eV": null, "below_conduction_band_eV": null}, {"charges": "+1/-1", "above_valence_band_eV": null, "below_conduction_band_eV": null}], "formation_energy_with_fermi_level_at_valence_band_top_eV": {"+2": 3.37, "+1": null, "-1": 3.94}, "formation_energy_with_fermi_level_in_mid_gap_eV": 2.75, "growth_for_these_energies": {"favours_the_defect": "most", "chemical_potentials_from_elements_at_0_K_eV": {"N": -1.03, "Te": -1.14}, "in_equilibrium_with": ["the phases into which the crystal would decompose, in its place", "N₂ gas at 1000 K and 1 bar", "solid MgTe from the Materials Project", "solid Mg₃N₂ from the Materials Project"]}, "unpaired_electrons": {"+2": 1, "+1": 0, "-1": 0}}, "ground_state": {"method": "r²SCAN+rVV10", "program": "our DFT code", "energy_above_hull_meV_per_atom": 21, "magnetic_order": "none"}, "repeats": [{"of": "the study of a defect", "report": ["Where the record gives no value, any figure that this repeat has for it isn't a value either.", "With r²SCAN+rVV10, our DFT code recomputed the charge states that are stable or nearly so, on VASP's structures, with its own PAW files and elemental energies. The conditions of growth, the permittivity and HSE06's shift of the band edges weren't recomputed. Our DFT code's orbitals weren't examined, so VASP's runs decide which states count, and which of them move with a band edge. VASP's values are in brackets. Counting from the valence-band top, it has (+2/−1) at 0.21 eV (0.19 eV). The defect's formation energy in mid-gap is 2.93 eV (2.75 eV).", "The repeat doesn't remove any doubt that the notes give."], "run_times": {"this_calculation": ["Our DFT code, r²SCAN+rVV10 single point, 5 runs (48 atoms, 1 k-point): from 36 s to 98 s (spin-polarised) on 4 vCPUs (Intel Xeon), summing to 5.1 min.", "pydefect, finite-size charge corrections, 3 runs: 2 to 3 s each on 4 vCPUs (Intel Xeon), summing to 8 s.", "Our DFT code, r²SCAN+rVV10 single point with band energies (12 atoms, 4×4×4 k-mesh, bands at 4 k-points): 23 s on 4 vCPUs (Intel Xeon).", "Our DFT code, r²SCAN+rVV10 single point with band energies (12 atoms, 4×4×4 k-mesh, bands at 26 k-points): 16 s on 16 vCPUs (Intel Xeon).", "Together these used 27 vCPU-minutes."]}}], "notes_on_the_results": {"notes": ["Aligned by the mean electrostatic potential, HSE06's valence-band top lies 0.24 eV below r²SCAN+rVV10's, and its conduction-band bottom 0.17 eV above r²SCAN+rVV10's, whose gap is 1.96 eV with the supercell's settings. These values leave out spin–orbit coupling, which narrows the ground state's gap by 0.27 eV. Unless it is said below, a deep level stays put while those edges move, so its depth changes by that edge's shift.", "At a charge of −1, it has 1 Mg at 2.14 Å and 5 Ca at 2.53 to 2.73 Å, where Te had 1 Mg at 3.04 Å and 5 Ca at 3.15 to 3.24 Å, and one Mg atom has moved 1.0 Å towards the defect's site. At a charge of +2, with one unpaired electron and 80% of the atoms' spin on one N, it has 1 Te at 2.06 Å, 1 Mg at 2.09 Å and 1 Ca at 2.42 Å, where Te had 1 Mg at 3.04 Å and 5 Ca at 3.15 to 3.24 Å (of which 4 Ca are now 4.07 to 5.67 Å away), and lies 2.5 Å off the site.", "At a charge of +1 it or the atoms near it can rearrange, but the best such structure that was found misses being stable by 0.20 eV where it comes nearest: it has 1 Mg at 2.06 Å, 1 Te at 2.10 Å and 2 Ca at 2.34 to 2.41 Å, where Te had 1 Mg at 3.04 Å and 5 Ca at 3.15 to 3.24 Å (of which 4 Ca are now 3.81 to 6.09 Å away), and lies 3.0 Å off the site.", "These energies put the crystal 21 meV per atom above its competing phases of other formulas, which is within the functional's error, so it is taken as level with them, which narrows the chemical potentials' range or fixes them.", "The closed shell at a charge of +1 came out unstable beside a stable open one, from whose structure it wasn't started. So a lower form or spin of it may have been missed, and its energy and levels aren't settled.", "These numbers aren't settled, and are only for information. The charges that came out stable are +2 and −1. With the Fermi level at the valence-band top, the formation energy came out at 4.71 eV at a charge of +3 and 3.76 eV at +1. Counted from the valence-band top, the runs put the level (+2/−1) at 0.19 eV.", "At a charge of +2 it has moved so far that it is really an interstitial beside a vacancy. Only the nearest neighbours are listed, so longer bonds may be left out."]}, "run_times": {"this_property": ["Our DFT code, r²SCAN single point, 2 runs (12 atoms): 12 s (3×3×3 k-mesh) and 20 s (5×5×5 k-mesh) on 4 vCPUs (AMD EPYC).", "Our DFT code, r²SCAN single point with band energies (12 atoms, 3×3×3 k-mesh, bands at 73 k-points): 13 s on 16 vCPUs (AMD EPYC).", "Our DFT code, r²SCAN single point with band energies, 2 runs (12 atoms, 3×3×3 k-mesh): 17 s (bands at 23 k-points) and 18 s (bands at 32 k-points) on 4 vCPUs (AMD EPYC).", "Our DFT code, HSE06 single point with band energies, 2 runs (12 atoms, 3×3×3 k-mesh): 82 s (bands at 1 k-point) and 2.7 min (bands at 3 k-points) on 16 vCPUs (AMD EPYC).", "Our DFT code, r²SCAN single point with band energies (12 atoms, 4×4×4 k-mesh, bands at 4 k-points): 11 s on 4 vCPUs (AMD EPYC).", "Our DFT code, r²SCAN DFPT Γ-point phonons, permittivity and Born charges with their ground state (12 atoms, 36 k-points, further k-points of its own for the field's response): 73 s on 16 vCPUs (AMD EPYC).", "pydefect, finite-size charge corrections, 24 runs: 2 to 3 s each on 4 vCPUs (AMD EPYC), summing to 52 s.", "Its runs, timed or not, include those on the perfect crystal, and any on an element, but not those behind its hull of competing phases."]}}